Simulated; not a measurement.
{"material": "amorphous Al₀.₉Hf₀.₁O₁.₅₅ on monolayer MoS₂", "family": "amorphous insulators on monolayer channels", "design": {"channel": "MoS2", "host": "Al", "guest": "Hf", "share": 0.1, "nitrogen": 0}, "what": "one periodic stack of amorphous Al₀.₉Hf₀.₁O₁.₅₅ and monolayer MoS₂, with two interfaces", "formula": "Al46Hf5Mo12H8O83S24", "method": "A stack is periodic, with one perfect trigonal prismatic sheet of 12 formula units between the two faces of a film of the insulator. The film was melted and quenched alone by the learned potential PET-MAD, with every mass set to 25 u, and four hydrogens on each face, which extra anions balance (two H₂O in an oxide). Restraints kept it within 21 Å, the anions apart, and each hydrogen on an anion near its face. That potential, with D3's dispersion, laid the sheet on the film and set the stack's height. Then r²SCAN+rVV10 relaxed its atoms for up to about eight steps at Γ, and r²SCAN at one other k-point lined up the sheet and the film's middle by the potentials at their atoms. The insulator's edges are medians over 6 cells of the glass alone, which PET-MAD quenched and r²SCAN relaxed. They are from PBE0 with 1/ε∞ of exact exchange, in one snapshot of PET-MAD's zero-point and 300 K vibrations. The sheet is cut from the 2H crystal, as r²SCAN+rVV10 relaxes that. Its edges are the free sheet's in HSE06, each moved as spin–orbit coupling moves r²SCAN's. The code is our DFT code, but for the crystal, the spin–orbit shifts and the glass's ε∞, which are VASP's.", "check_against_measurements": {"summary": "This method failed its check, against 20 barriers for holes by photoemission on MoS₂ and WS₂ of one or more layers. A change of insulator was 1.31 eV off (root mean square), where 0.5 was allowed and predicting no change gives 1.28. The values were 1.0 eV off, and the worst, one each of TiO₂ and ZnO, 2.5 eV. Three changes of channel on silica were 0.95 eV off, against 0.57. Six conduction edges by internal photoemission were from 0.4 eV too low to 1.4 eV too high. These figures are from before hydrogen was tethered to the anions in the melt. The channel's gap, which the barrier for electrons subtracts, is unchecked, as are the density, the permittivity and the bonds.", "properties": {}}, "caveats": ["The barriers rest on the dipoles of the film's faces, which the potential and the assumed amount of hydrogen set, and the standard errors leave that out. The potential feels no long-range field, and nothing keeps a film unpolarised. So a stack's barriers are for the film's middle, between faces whose own can differ by 2 eV. An insulator that is grown on a sheet may meet it quite differently, and its screening of the sheet's gap isn't included.", "A stack has a gap if r²SCAN gives it over 0.3 eV at its one k-point. The others are averaged in, and the mean is unsound if they are the majority.", "By our own rule, a cell is partly crystallised if its cations' strongest Bragg peak is over half a perfect crystal's. Glassy ones have 0.15 to 0.4 of it, and some lie between.", "The hybrid's gaps of these glasses can miss those of real films by about 2 eV either way. Silica's is 9.9 eV against a measured 8.9 (Afanas'ev and Stesmans, 2000).", "The quick quench leaves defects in some films, such as molecules of water, or silicon with under four anions."], "against_photoemission": "This very pair wasn't compared. In the check's Al₂O₃ on monolayer MoS₂, the insulator's conduction edge over the channel's valence edge is 0.31 eV above one group's measured value, and the barrier for holes is 0.61 eV below one group's measured value. In the check's Al₂O₃ on multilayer MoS₂, the barrier for holes is within 0.1 eV of the median of 2 series of measurements (whose values span 0.0 eV). This design may miss by another amount.", "this_stack": {"electron_barrier_ev": 2.147, "hole_barrier_ev": 2.869, "r2scan_gap_at_one_k_point_ev": 2.105}, "mean_of_all_stacks": {"electron_barrier_ev": 2.239, "hole_barrier_ev": 2.779, "percent_with_a_gap": 100.0}, "partly_crystallised": false, "strongest_bragg_peak_of_the_cations": 0.222, "closest_pair_across_without_hydrogen": {"atoms": "S–O", "angstrom": 2.77}, "hydrogens_on_no_anion": 0, "oxygens_with_two_or_more_hydrogens": 0, "quench_ps": 14.4, "structure_from_learned_potential": {"lattice_angstrom": [[11.0, 0.0, 0.0], [-5.5, 9.526, 0.0], [0.0, 0.0, 26.283]], "sites_fractional": [["Mo", 0.1742, 0.6565, 0.0558], ["S", 0.8408, 0.3245, 0.9969], ["S", 0.8411, 0.3221, 0.1152], ["Mo", 0.3416, 0.9901, 0.0548], ["S", 0.0074, 0.6554, 0.9968], ["S", 0.0086, 0.6586, 0.115], ["Mo", 0.1774, 0.1577, 0.0536], ["S", 0.8412, 0.8235, 0.9963], ["S", 0.8434, 0.8259, 0.1147], ["Mo", 0.3425, 0.4915, 0.0549], ["S", 0.008, 0.1581, 0.9955], ["S", 0.0131, 0.1587, 0.1124], ["Mo", 0.5092, 0.8243, 0.0556], ["S", 0.1738, 0.4901, 0.9966], ["S", 0.1755, 0.4902, 0.1147], ["Mo", 0.5093, 0.325, 0.0551], ["S", 0.1748, 0.9885, 0.9952], ["S", 0.1747, 0.9903, 0.1131], ["Mo", 0.6764, 0.6582, 0.056], ["S", 0.3443, 0.3266, 0.9952], ["S", 0.3417, 0.3248, 0.1134], ["Mo", 0.8418, 0.9906, 0.0552], ["S", 0.5108, 0.6585, 0.9966], ["S", 0.5086, 0.6577, 0.1147], ["Mo", 0.6747, 0.157, 0.0557], ["S", 0.3416, 0.8225, 0.9964], ["S", 0.3419, 0.8247, 0.1146], ["Mo", 0.8417, 0.4906, 0.0564], ["S", 0.5095, 0.1579, 0.9962], ["S", 0.5071, 0.1572, 0.1144], ["Mo", 0.0079, 0.823, 0.055], ["S", 0.6772, 0.4924, 0.9969], ["S", 0.6746, 0.4911, 0.115], ["Mo", 0.0083, 0.3244, 0.0554], ["S", 0.6749, 0.9913, 0.9964], ["S", 0.6758, 0.9913, 0.1147], ["O", 0.2265, 0.9983, 0.4619], ["Al", 0.7349, 0.6065, 0.6736], ["O", 0.8718, 0.6884, 0.2955], ["O", 0.0569, 0.8724, 0.3684], ["Al", 0.5387, 0.5945, 0.507], ["Al", 0.248, 0.0642, 0.2519], ["O", 0.6048, 0.4288, 0.6598], ["O", 0.2948, 0.3067, 0.5324], ["O", 0.3017, 0.6434, 0.2777], ["O", 0.1185, 0.4341, 0.5871], ["O", 0.2672, 0.0282, 0.5648], ["O", 0.9233, 0.1882, 0.7191], ["Al", 0.6846, 0.3267, 0.4978], ["O", 0.0842, 0.1677, 0.6237], ["O", 0.35, 0.9223, 0.6703], ["O", 0.4627, 0.7824, 0.6986], ["O", 0.0015, 0.2258, 0.5287], ["O", 0.7459, 0.0833, 0.3621], ["Al", 0.8433, 0.1429, 0.4944], ["Al", 0.4174, 0.3195, 0.6879], ["O", 0.0379, 0.126, 0.3734], ["O", 0.3479, 0.0216, 0.3518], ["O", 0.3562, 0.2594, 0.6248], ["Al", 0.7536, 0.2379, 0.3346], ["Al", 0.9879, 0.7841, 0.7643], ["Al", 0.729, 0.7008, 0.3257], ["Al", 0.4545, 0.1264, 0.5591], ["Al", 0.8937, 0.2292, 0.2355], ["O", 0.3149, 0.5925, 0.8963], ["Al", 0.3529, 0.602, 0.8334], ["O", 0.1216, 0.9688, 0.6565], ["Al", 0.8352, 0.2877, 0.7339], ["O", 0.5048, 0.8599, 0.3205], ["Al", 0.4478, 0.2042, 0.3474], ["Al", 0.4553, 0.8695, 0.6379], ["O", 0.709, 0.2863, 0.7831], ["O", 0.0945, 0.6563, 0.3188], ["O", 0.5971, 0.248, 0.601], ["Al", 0.5086, 0.1956, 0.7776], ["O", 0.8054, 0.8913, 0.328], ["O", 0.922, 0.3847, 0.3512], ["O", 0.3703, 0.5214, 0.6299], ["Al", 0.6903, 0.9738, 0.3052], ["Al", 0.7523, 0.865, 0.5074], ["Hf", 0.3008, 0.8256, 0.3152], ["O", 0.2232, 0.3141, 0.4473], ["O", 0.4936, 0.9887, 0.5674], ["Al", 0.1877, 0.893, 0.5159], ["O", 0.2601, 0.7991, 0.3971], ["O", 0.2641, 0.7767, 0.5005], ["O", 0.9355, 0.6906, 0.8197], ["Al", 0.4494, 0.6098, 0.6894], ["Al", 0.9928, 0.9722, 0.337], ["Al", 0.0044, 0.2525, 0.5947], ["O", 0.6238, 0.2747, 0.3454], ["O", 0.0698, 0.2934, 0.2621], ["O", 0.5514, 0.5063, 0.5638], ["Al", 0.3752, 0.2922, 0.4683], ["O", 0.9436, 0.4126, 0.2386], ["O", 0.9937, 0.4617, 0.749], ["O", 0.1, 0.6529, 0.6533], ["Hf", 0.1107, 0.4735, 0.3024], ["O", 0.3551, 0.5668, 0.5195], ["O", 0.151, 0.8084, 0.7371], ["O", 0.674, 0.1379, 0.7001], ["O", 0.4882, 0.2166, 0.7115], ["O", 0.6383, 0.9401, 0.6276], ["O", 0.7432, 0.6888, 0.4871], ["Al", 0.2261, 0.9432, 0.4012], ["O", 0.3449, 0.7286, 0.5977], ["O", 0.9003, 0.2504, 0.4379], ["Al", 0.6833, 0.084, 0.5742], ["O", 0.7578, 0.4124, 0.4402], ["O", 0.7932, 0.8085, 0.5686], ["O", 0.9964, 0.9437, 0.7569], ["Hf", 0.3562, 0.8496, 0.7471], ["O", 0.4936, 0.2329, 0.5023], ["Al", 0.9662, 0.6824, 0.3562], ["Al", 0.3789, 0.4067, 0.587], ["O", 0.3564, 0.2499, 0.3925], ["Al", 0.2225, 0.5672, 0.6314], ["O", 0.7767, 0.6363, 0.3794], ["O", 0.0202, 0.7736, 0.5311], ["O", 0.7459, 0.1494, 0.2753], ["O", 0.4539, 0.4738, 0.7256], ["Al", 0.6334, 0.2643, 0.6701], ["O", 0.9002, 0.0873, 0.2095], ["Al", 0.2106, 0.2834, 0.3824], ["O", 0.4472, 0.0167, 0.7864], ["Al", 0.1628, 0.6789, 0.4448], ["O", 0.6282, 0.8576, 0.2467], ["O", 0.2749, 0.9232, 0.2575], ["O", 0.564, 0.7734, 0.5074], ["O", 0.2159, 0.1523, 0.2035], ["O", 0.0816, 0.0297, 0.2802], ["O", 0.8513, 0.9647, 0.6683], ["O", 0.7642, 0.0091, 0.541], ["O", 0.5609, 0.6188, 0.3039], ["O", 0.2432, 0.233, 0.724], ["O", 0.8778, 0.6535, 0.7162], ["O", 0.4362, 0.2881, 0.8054], ["Al", 0.9601, 0.5528, 0.6964], ["O", 0.9937, 0.6187, 0.4155], ["Al", 0.1968, 0.1016, 0.609], ["Al", 0.4846, 0.7125, 0.2828], ["O", 0.8136, 0.6117, 0.6145], ["O", 0.7276, 0.2031, 0.5182], ["Al", 0.88, 0.1035, 0.4019], ["O", 0.2464, 0.4328, 0.7997], ["O", 0.274, 0.6744, 0.7917], ["O", 0.8334, 0.1916, 0.6162], ["O", 0.5202, 0.6719, 0.8099], ["O", 0.6396, 0.6941, 0.6669], ["Hf", 0.1702, 0.3977, 0.503], ["O", 0.5263, 0.4721, 0.4576], ["Al", 0.7819, 0.0807, 0.6719], ["Al", 0.663, 0.4461, 0.5925], ["O", 0.8151, 0.39, 0.6817], ["O", 0.2417, 0.5405, 0.6983], ["Al", 0.0701, 0.1441, 0.2321], ["Al", 0.1701, 0.5092, 0.7584], ["Al", 0.396, 0.7484, 0.5319], ["Hf", 0.0415, 0.082, 0.7052], ["O", 0.2078, 0.419, 0.3506], ["Al", 0.9291, 0.426, 0.4197], ["Al", 0.8479, 0.6809, 0.5489], ["O", 0.7614, 0.4795, 0.5352], ["O", 0.3832, 0.2188, 0.2859], ["Al", 0.1653, 0.8378, 0.6689], ["Al", 0.3427, 0.3545, 0.7751], ["O", 0.8321, 0.9927, 0.4551], ["Al", 0.7129, 0.554, 0.4385], ["O", 0.1021, 0.5005, 0.4572], ["Al", 0.7326, 0.8413, 0.6258], ["H", 0.6931, 0.8706, 0.2198], ["H", 0.4172, 0.3053, 0.2675], ["H", 0.8863, 0.4534, 0.231], ["H", 0.9242, 0.731, 0.265], ["H", 0.5975, 0.6743, 0.8274], ["H", 0.9705, 0.7311, 0.8524], ["H", 0.7498, 0.3698, 0.8039], ["H", 0.3342, 0.6755, 0.9149]]}, "structure_after_r2scan": {"lattice_angstrom": [[11.0, 0.0, 0.0], [-5.5, 9.526, 0.0], [0.0, 0.0, 26.283]], "sites_fractional": [["Mo", 0.202, 0.5868, 0.0559], ["S", 0.8686, 0.2544, 0.996], ["S", 0.8684, 0.2556, 0.1144], ["Mo", 0.3688, 0.9216, 0.0559], ["S", 0.0368, 0.5883, 0.996], ["S", 0.0355, 0.5882, 0.115], ["Mo", 0.2025, 0.0881, 0.0545], ["S", 0.8693, 0.7538, 0.9956], ["S", 0.869, 0.7553, 0.1145], ["Mo", 0.3686, 0.4204, 0.0554], ["S", 0.0355, 0.0884, 0.9949], ["S", 0.0348, 0.0858, 0.1128], ["Mo", 0.5357, 0.7544, 0.0555], ["S", 0.2019, 0.4204, 0.9963], ["S", 0.2017, 0.4194, 0.1154], ["Mo", 0.5363, 0.2548, 0.0547], ["S", 0.2029, 0.9206, 0.9958], ["S", 0.202, 0.9228, 0.1149], ["Mo", 0.7024, 0.5878, 0.0552], ["S", 0.3696, 0.2553, 0.9953], ["S", 0.37, 0.2537, 0.1139], ["Mo", 0.8684, 0.921, 0.0544], ["S", 0.5351, 0.5876, 0.996], ["S", 0.5357, 0.5875, 0.1148], ["Mo", 0.7018, 0.0874, 0.0555], ["S", 0.3687, 0.755, 0.997], ["S", 0.369, 0.7544, 0.1153], ["Mo", 0.8692, 0.4222, 0.0551], ["S", 0.5352, 0.0869, 0.996], ["S", 0.5358, 0.0886, 0.115], ["Mo", 0.0361, 0.7549, 0.0554], ["S", 0.7028, 0.4218, 0.9955], ["S", 0.7023, 0.4213, 0.1146], ["Mo", 0.0352, 0.2538, 0.0553], ["S", 0.701, 0.9209, 0.9956], ["S", 0.7028, 0.9208, 0.1146], ["O", 0.2551, 0.0646, 0.4628], ["Al", 0.7408, 0.6416, 0.6706], ["O", 0.8777, 0.7314, 0.2995], ["O", 0.0542, 0.9048, 0.3714], ["Al", 0.5278, 0.5947, 0.5016], ["Al", 0.2237, 0.0595, 0.2478], ["O", 0.6104, 0.4648, 0.659], ["O", 0.2676, 0.2976, 0.536], ["O", 0.2878, 0.6557, 0.2821], ["O", 0.1129, 0.4578, 0.5839], ["O", 0.2601, 0.0459, 0.5665], ["O", 0.9271, 0.215, 0.7195], ["Al", 0.6787, 0.3454, 0.502], ["O", 0.096, 0.2069, 0.6265], ["O", 0.3432, 0.938, 0.671], ["O", 0.4639, 0.8062, 0.6972], ["O", 0.9923, 0.2268, 0.531], ["O", 0.7232, 0.1028, 0.3685], ["Al", 0.8322, 0.1542, 0.4969], ["Al", 0.4239, 0.352, 0.6859], ["O", 0.015, 0.1437, 0.3717], ["O", 0.369, 0.0347, 0.3509], ["O", 0.3678, 0.2735, 0.6208], ["Al", 0.74, 0.257, 0.3371], ["Al", 0.9869, 0.8102, 0.7639], ["Al", 0.7204, 0.7202, 0.3276], ["Al", 0.4489, 0.169, 0.575], ["Al", 0.8822, 0.2447, 0.2377], ["O", 0.2562, 0.5792, 0.8951], ["Al", 0.3251, 0.5943, 0.8365], ["O", 0.1209, 0.9958, 0.6561], ["Al", 0.8396, 0.316, 0.7333], ["O", 0.4905, 0.8677, 0.3269], ["Al", 0.4369, 0.2108, 0.335], ["Al", 0.4568, 0.9007, 0.635], ["O", 0.7105, 0.3141, 0.7814], ["O", 0.0796, 0.6656, 0.3261], ["O", 0.6196, 0.2947, 0.602], ["Al", 0.509, 0.2166, 0.7742], ["O", 0.7903, 0.9104, 0.3319], ["O", 0.911, 0.394, 0.3553], ["O", 0.3627, 0.5316, 0.6294], ["Al", 0.6726, 0.9886, 0.3112], ["Al", 0.73, 0.8756, 0.5043], ["Hf", 0.2841, 0.8349, 0.3207], ["O", 0.225, 0.3129, 0.4454], ["O", 0.4939, 0.0361, 0.5843], ["Al", 0.1989, 0.9299, 0.5136], ["O", 0.2322, 0.8323, 0.4028], ["O", 0.2646, 0.8018, 0.5019], ["O", 0.9327, 0.7158, 0.8191], ["Al", 0.4521, 0.6373, 0.6845], ["Al", 0.98, 0.9914, 0.3373], ["Al", 0.0067, 0.2787, 0.5951], ["O", 0.6144, 0.3042, 0.3415], ["O", 0.059, 0.3073, 0.2636], ["O", 0.541, 0.5183, 0.561], ["Al", 0.3516, 0.2699, 0.4791], ["O", 0.9277, 0.4262, 0.2435], ["O", 0.9953, 0.4907, 0.7499], ["O", 0.0963, 0.6792, 0.6495], ["Hf", 0.0973, 0.4857, 0.3058], ["O", 0.3366, 0.5552, 0.5185], ["O", 0.1417, 0.8181, 0.7356], ["O", 0.6821, 0.17, 0.6991], ["O", 0.4956, 0.2476, 0.7086], ["O", 0.6421, 0.9645, 0.6293], ["O", 0.7253, 0.6959, 0.4834], ["Al", 0.2358, 0.0031, 0.3976], ["O", 0.3513, 0.7491, 0.5953], ["O", 0.9157, 0.2743, 0.4431], ["Al", 0.6801, 0.1128, 0.577], ["O", 0.7435, 0.4129, 0.4408], ["O", 0.7975, 0.8394, 0.5627], ["O", 0.0038, 0.9735, 0.7568], ["Hf", 0.3526, 0.865, 0.7451], ["O", 0.4906, 0.252, 0.5131], ["Al", 0.9624, 0.711, 0.3613], ["Al", 0.3671, 0.4239, 0.5829], ["O", 0.2935, 0.203, 0.3698], ["Al", 0.2163, 0.5908, 0.6285], ["O", 0.767, 0.6495, 0.3796], ["O", 0.0234, 0.804, 0.5174], ["O", 0.7387, 0.1625, 0.2797], ["O", 0.4587, 0.5084, 0.7237], ["Al", 0.6461, 0.3017, 0.6701], ["O", 0.8914, 0.1097, 0.2071], ["Al", 0.1933, 0.2863, 0.3794], ["O", 0.4479, 0.0364, 0.7819], ["Al", 0.1409, 0.7049, 0.4498], ["O", 0.6108, 0.8755, 0.2511], ["O", 0.2393, 0.9145, 0.2619], ["O", 0.5422, 0.7693, 0.5026], ["O", 0.1941, 0.154, 0.201], ["O", 0.0668, 0.0433, 0.2795], ["O", 0.8616, 0.9931, 0.6657], ["O", 0.7249, 0.0131, 0.5382], ["O", 0.5527, 0.6364, 0.3058], ["O", 0.2546, 0.266, 0.7218], ["O", 0.8774, 0.6829, 0.7148], ["O", 0.436, 0.3067, 0.8029], ["Al", 0.9677, 0.5868, 0.698], ["O", 0.9722, 0.6318, 0.4199], ["Al", 0.1918, 0.1271, 0.6074], ["Al", 0.4712, 0.7267, 0.2868], ["O", 0.8175, 0.6495, 0.6104], ["O", 0.7344, 0.2319, 0.5212], ["Al", 0.865, 0.1216, 0.4033], ["O", 0.2265, 0.4376, 0.7961], ["O", 0.2834, 0.6907, 0.7905], ["O", 0.8362, 0.2125, 0.6162], ["O", 0.4838, 0.6028, 0.823], ["O", 0.6416, 0.7244, 0.6618], ["Hf", 0.1488, 0.3926, 0.4955], ["O", 0.511, 0.4604, 0.4565], ["Al", 0.7843, 0.1032, 0.6724], ["Al", 0.6684, 0.4814, 0.591], ["O", 0.825, 0.4238, 0.6818], ["O", 0.2361, 0.5698, 0.695], ["Al", 0.0572, 0.1586, 0.2318], ["Al", 0.1693, 0.5289, 0.7556], ["Al", 0.3761, 0.7375, 0.5285], ["Hf", 0.0498, 0.115, 0.7061], ["O", 0.195, 0.4322, 0.354], ["Al", 0.9213, 0.4431, 0.4224], ["Al", 0.8522, 0.7103, 0.5422], ["O", 0.7647, 0.5106, 0.5327], ["O", 0.3904, 0.2062, 0.2696], ["Al", 0.1615, 0.8617, 0.6677], ["Al", 0.3585, 0.3948, 0.7759], ["O", 0.8186, 0.0079, 0.4554], ["Al", 0.6995, 0.5547, 0.4368], ["O", 0.0999, 0.5274, 0.4587], ["Al", 0.7398, 0.8726, 0.6218], ["H", 0.6717, 0.8921, 0.2223], ["H", 0.4174, 0.288, 0.2488], ["H", 0.8702, 0.4687, 0.2404], ["H", 0.9298, 0.7724, 0.2687], ["H", 0.553, 0.6169, 0.8479], ["H", 0.9607, 0.7562, 0.8522], ["H", 0.7482, 0.4035, 0.7987], ["H", 0.2793, 0.6556, 0.9179]]}, "definitions": "The barrier for holes is the channel's valence edge less the insulator's, and that for electrons is the insulator's conduction edge less the channel's. By our own rule, the glass's valence edge passes over one filled level for every 20 anions, which in oxides usually puts it 0.2 to 0.7 eV under the highest, and with nitrogen can put it further. Its conduction edge passes over up to as many empty levels that are spread over fewer than ten atoms.", "run_times": ["r²SCAN and HSE06 on the channel in our DFT code, 2 runs (3 to 12 atoms): 8 to 30 s each on 16 vCPUs (AMD EPYC, Intel Xeon).", "melt, quench and vibrations of the glass with PET-MAD, 6 runs (120 atoms): 1,011 to 3,952 s each on 4 vCPUs (AMD EPYC, Intel Xeon).", "r²SCAN relaxation of the glass in our DFT code, 6 runs (120 atoms): 106 to 282 s each on 16 vCPUs (AMD EPYC, Intel Xeon).", "levels of the glass in our DFT code, once with HSE06 and twice with dielectric-dependent PBE0, 6 runs (120 atoms): 231 to 403 s each on 16 vCPUs (AMD EPYC, Intel Xeon).", "melt and quench of the film with PET-MAD, 16 runs (142 atoms): 1,057 to 2,315 s each on 4 vCPUs (AMD EPYC, Intel Xeon).", "relaxation of the sheet on the film with PET-MAD and D3, 16 runs (178 atoms): 327 to 498 s each on 4 vCPUs (Intel Xeon).", "r²SCAN+rVV10 relaxation of the stack in our DFT code, 16 runs (178 atoms): 44 to 148 s each on 16 vCPUs (AMD EPYC, Intel Xeon)."]}